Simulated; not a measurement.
{"formula": "Sc4AgS2", "space_group": "Cmcm", "property": "orbital make-up of the electronic states", "method": {"name": "r²SCAN, with Löwdin's projections of the states", "program": "our DFT code", "known_error": "In our tests on 61 crystals, our DFT code and VASP agreed within 0.05 eV on a centre and 1 point on a share nine times in ten, but another choice of orbitals often changes a share by 10 to 60% of itself, and typically moves a centre by 0.1 eV, or by 0.3 for an early metal's d and 0.7 for a metal's p."}, "notes": ["Our DFT code projects the states on free atoms' orbitals, made orthogonal by Löwdin's method, and our own script averages over energy, so counts and shares are approximate.", "A shell's centre is the mean energy of the middle 80% of its filled states, over all its element's atoms, and its marks are the means around their 10% and 90% points. Its count includes its share of the bonds, so a formally empty shell has one too.", "Energies are from the Fermi level, and states are counted down to −12 eV, or −17 for Sc 3d and S 3p. A shell may have gaps between its marks, so its centre is a mean and needn't be a level. Weight in a distant band can pull a mark far out, and the centre too.", "Densities of states are of both spins, and are converged to about 5%, except beside narrow peaks and in dips. Those at the Fermi level are averaged over about 0.1 eV, so beside a steep edge they take in its tail.", "The rest of the states lies in shells that aren't named, such as most elements' outer s, or in no orbital, as between the atoms. Most metals' empty p shells aren't projected on, so their neighbours' counts and shares take in part of that weight.", "The d shell of Sc is wide enough to take in part of the neighbours' states, so its weight in the filled states and at the Fermi level can be too high."], "values": {"filled_shells": {"Sc 3d": {"electrons_per_atom": 1.9, "centre_eV": -2.15, "lower_mark_eV": -7.1, "upper_mark_eV": -0.3}, "Ag 4d": {"electrons_per_atom": 9.7, "centre_eV": -5.24, "lower_mark_eV": -5.6, "upper_mark_eV": -4.9}, "S 3p": {"electrons_per_atom": 4.7, "centre_eV": -5.41, "lower_mark_eV": -6.5, "upper_mark_eV": -4.3}}, "states_at_the_fermi_level_per_eV_per_atom": 0.48, "mean_states_per_eV_per_atom_in_ranges_from_the_fermi_level": {"−1.5 to 0 eV": 0.65, "−0.3 to 0 eV": 0.56, "0 to 0.3 eV": 0.61, "0 to 1.5 eV": 0.73}, "shares_at_the_fermi_level_percent": {"Sc 3d": 82, "S 3p": 2, "Ag 4d": 2, "the rest": 14}, "states_at_the_fermi_level_per_eV_per_atom_of_its_element": {"Sc 3d": 0.69, "Ag 4d": 0.054, "S 3p": 0.04}}, "structure": {"cell": {"a": 3.64, "b": 12.046, "c": 12.709}, "sites": [["Sc", "4a", 0, 0, 0], ["Sc", "4c", 0, 0.4311, 0.25], ["Sc", "8f", 0, 0.2708, 0.62], ["Ag", "4c", 0, 0.1091, 0.25], ["S", "8f", 0, 0.3637, 0.0591]], "relaxed_in": "r²SCAN", "starting_structure": "a calculated one from the Alexandria database"}, "ground_state": {"method": "r²SCAN", "program": "our DFT code", "energy_above_hull_meV_per_atom": 7, "magnetic_order": "none"}, "notes_on_the_results": {"notes": ["Within 1.5 eV of the Fermi level the density of states, per eV and atom and averaged over about 0.1 eV, is highest (1.23) at −0.85 eV. It stays above half of that from −1.08 to −0.63 eV. Within 1.5 eV of the Fermi level it is lowest (0.14) at the lower end of that range."]}, "run_times": {"this_property": ["Our DFT code, r²SCAN single point with density of states (14 atoms, 300 k-points, 2,166-point k-mesh for the density of states): 63 s on 16 vCPUs (AMD EPYC)."]}}